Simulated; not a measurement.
{"formula": "C17H18N2O", "space_group": "P-1", "property": "electric field gradients and quadrupole couplings", "method": {"name": "r²SCAN+rVV10", "program": "dft", "known_error": "In our tests on 74 crystals, 83 quadrupole couplings of various elements lay typically 10% from the measured ones, and within 25% four times in five, though small ones can be far off."}, "notes": ["The gradients are for atoms at rest. Vzz is the tensor's principal value of largest size. A coupling is the size of eQVzz/h, for the isotope's tabulated quadrupole moment Q (Stone, IAEA, INDC(NDS)-0833, 2021). A site's number counts its element's sites in the structure's order.", "Our tests had no ²H, and no ¹⁴N in a molecule. Where water or a CH₃, NH₃ or NH₄ group turns, a measured coupling is an average, and can be far smaller.", "The remaining notes are on the crystal's structure and ground state.", "In a crystal of molecules, the gap in r²SCAN+rVV10 was typically 35 to 45% narrower than by G₀W₀ in our tests."], "caution": "Some of these results are doubtful; see the notes after them.", "structure": {"cell": {"a": 8.938, "b": 9.042, "c": 9.631, "alpha": 75.06, "beta": 63.33, "gamma": 75.24}, "sites": [["C", "2i", -0.0073, 0.338, 0.1729], ["C", "2i", 0.033, 0.0784, 0.3079], ["C", "2i", 0.0598, 0.8062, 0.762], ["C", "2i", 0.0931, 0.2463, 0.7635], ["C", "2i", 0.1357, 0.3664, 0.1773], ["C", "2i", 0.175, 0.1058, 0.3154], ["C", "2i", 0.2265, 0.2509, 0.2514], ["C", "2i", 0.2336, 0.5156, 0.3716], ["C", "2i", 0.2406, 0.1141, 0.7379], ["C", "2i", 0.245, 0.6457, 0.4152], ["C", "2i", 0.2715, 0.0327, 0.8726], ["C", "2i", 0.3805, 0.4156, 0.2946], ["C", "2i", 0.3946, 0.9042, 0.8726], ["C", "2i", 0.402, 0.6792, 0.3834], ["C", "2i", 0.4129, 0.825, 0.0215], ["C", "2i", 0.4521, 0.419, 0.6951], ["C", "2i", 0.4617, 0.5491, 0.7399], ["H", "2i", -0.0199, 0.2033, 0.7831], ["H", "2i", -0.0083, 0.9667, 0.361], ["H", "2i", 0.0782, 0.5703, 0.882], ["H", "2i", 0.0632, 0.2952, 0.8671], ["H", "2i", 0.1207, 0.3357, 0.6588], ["H", "2i", 0.1109, 0.4901, 0.3981], ["H", "2i", 0.1714, 0.8294, 0.7646], ["H", "2i", 0.1292, 0.7199, 0.4774], ["H", "2i", 0.1777, 0.4781, 0.1246], ["H", "2i", 0.1907, 0.0708, 0.9847], ["H", "2i", 0.2451, 0.0164, 0.3727], ["H", "2i", 0.3101, 0.8741, 0.1209], ["H", "2i", 0.3288, 0.3958, 0.7199], ["H", "2i", 0.3475, 0.6261, 0.7986], ["H", "2i", 0.4113, 0.7786, 0.4208], ["H", "2i", 0.4137, 0.7003, 0.0408], ["H", "2i", 0.4671, 0.162, 0.9817], ["H", "2i", 0.4984, 0.1008, 0.3665], ["O", "2i", 0.3252, 0.0791, 0.6033], ["N", "2i", 0.3719, 0.2797, 0.2552], ["N", "2i", 0.4977, 0.1546, 0.2594]], "relaxed_in": "r²SCAN+rVV10", "starting_structure": "a measured one from the Crystallography Open Database"}, "values": {"sites": {"C1": {"Vzz_1e21_V_per_m2": 2.85, "asymmetry": 0.22}, "C2": {"Vzz_1e21_V_per_m2": 3.09, "asymmetry": 0.09}, "C3": {"Vzz_1e21_V_per_m2": 2.66, "asymmetry": 0.07}, "C4": {"Vzz_1e21_V_per_m2": -0.39, "asymmetry": 0.98}, "C5": {"Vzz_1e21_V_per_m2": 2.28, "asymmetry": 0.27}, "C6": {"Vzz_1e21_V_per_m2": 2.47, "asymmetry": 0.22}, "C7": {"Vzz_1e21_V_per_m2": -2.92, "asymmetry": 0.13}, "C8": {"Vzz_1e21_V_per_m2": 2.06, "asymmetry": 0.31}, "C9": {"Vzz_1e21_V_per_m2": 4.37, "asymmetry": 0.35}, "C10": {"Vzz_1e21_V_per_m2": 3.03, "asymmetry": 0.13}, "C11": {"Vzz_1e21_V_per_m2": -0.33, "asymmetry": 0.13}, "C12": {"Vzz_1e21_V_per_m2": -3.05, "asymmetry": 0.11}, "C13": {"Vzz_1e21_V_per_m2": 3.62, "asymmetry": 0.94}, "C14": {"Vzz_1e21_V_per_m2": 2.5, "asymmetry": 0.13}, "C15": {"Vzz_1e21_V_per_m2": 1.01, "asymmetry": 0.54}, "C16": {"Vzz_1e21_V_per_m2": 3.06, "asymmetry": 0.13}, "C17": {"Vzz_1e21_V_per_m2": 2.08, "asymmetry": 0.34}, "H1": {"Vzz_1e21_V_per_m2": 2.79, "asymmetry": 0.02, "isotope": "2H", "quadrupole_coupling_size_MHz": 0.193, "highest_NQR_line_MHz": 0.146}, "H2": {"Vzz_1e21_V_per_m2": 2.88, "asymmetry": 0.05, "isotope": "2H", "quadrupole_coupling_size_MHz": 0.199, "highest_NQR_line_MHz": 0.151}, "H3": {"Vzz_1e21_V_per_m2": 2.88, "asymmetry": 0.06, "isotope": "2H", "quadrupole_coupling_size_MHz": 0.199, "highest_NQR_line_MHz": 0.153}, "H4": {"Vzz_1e21_V_per_m2": 2.81, "asymmetry": 0.03, "isotope": "2H", "quadrupole_coupling_size_MHz": 0.194, "highest_NQR_line_MHz": 0.147}, "H5": {"Vzz_1e21_V_per_m2": 2.79, "asymmetry": 0.02, "isotope": "2H", "quadrupole_coupling_size_MHz": 0.193, "highest_NQR_line_MHz": 0.145}, "H6": {"Vzz_1e21_V_per_m2": 2.92, "asymmetry": 0.08, "isotope": "2H", "quadrupole_coupling_size_MHz": 0.202, "highest_NQR_line_MHz": 0.155}, "H7": {"Vzz_1e21_V_per_m2": 2.91, "asymmetry": 0.08, "isotope": "2H", "quadrupole_coupling_size_MHz": 0.201, "highest_NQR_line_MHz": 0.155}, "H8": {"Vzz_1e21_V_per_m2": 2.86, "asymmetry": 0.06, "isotope": "2H", "quadrupole_coupling_size_MHz": 0.197, "highest_NQR_line_MHz": 0.151}, "H9": {"Vzz_1e21_V_per_m2": 2.89, "asymmetry": 0.08, "isotope": "2H", "quadrupole_coupling_size_MHz": 0.199, "highest_NQR_line_MHz": 0.153}, "H10": {"Vzz_1e21_V_per_m2": 2.9, "asymmetry": 0.14, "isotope": "2H", "quadrupole_coupling_size_MHz": 0.201, "highest_NQR_line_MHz": 0.157}, "H11": {"Vzz_1e21_V_per_m2": 2.88, "asymmetry": 0.07, "isotope": "2H", "quadrupole_coupling_size_MHz": 0.199, "highest_NQR_line_MHz": 0.153}, "H12": {"Vzz_1e21_V_per_m2": 2.84, "asymmetry": 0.04, "isotope": "2H", "quadrupole_coupling_size_MHz": 0.196, "highest_NQR_line_MHz": 0.149}, "H13": {"Vzz_1e21_V_per_m2": 2.93, "asymmetry": 0.07, "isotope": "2H", "quadrupole_coupling_size_MHz": 0.202, "highest_NQR_line_MHz": 0.155}, "H14": {"Vzz_1e21_V_per_m2": 2.96, "asymmetry": 0.08, "isotope": "2H", "quadrupole_coupling_size_MHz": 0.205, "highest_NQR_line_MHz": 0.158}, "H15": {"Vzz_1e21_V_per_m2": 2.87, "asymmetry": 0.07, "isotope": "2H", "quadrupole_coupling_size_MHz": 0.199, "highest_NQR_line_MHz": 0.152}, "H16": {"Vzz_1e21_V_per_m2": 2.78, "asymmetry": 0.03, "isotope": "2H", "quadrupole_coupling_size_MHz": 0.192, "highest_NQR_line_MHz": 0.146}, "H17": {"Vzz_1e21_V_per_m2": 2.73, "asymmetry": 0.03, "isotope": "2H", "quadrupole_coupling_size_MHz": 0.189, "highest_NQR_line_MHz": 0.143}, "H18": {"Vzz_1e21_V_per_m2": 3.05, "asymmetry": 0.17, "isotope": "2H", "quadrupole_coupling_size_MHz": 0.211, "highest_NQR_line_MHz": 0.167}, "O": {"Vzz_1e21_V_per_m2": -16.1, "asymmetry": 0.12, "isotope": "17O", "quadrupole_coupling_size_MHz": 9.94, "highest_NQR_line_MHz": 2.97}, "N1": {"Vzz_1e21_V_per_m2": -14.3, "asymmetry": 0.39, "Vzz_axis": "at 87° to its shortest bond (to N)", "isotope": "14N", "quadrupole_coupling_size_MHz": 7.05, "highest_NQR_line_MHz": 5.97}, "N2": {"Vzz_1e21_V_per_m2": -10.1, "asymmetry": 0.82, "Vzz_axis": "at 88° to the line to its nearest atom, an H", "isotope": "14N", "quadrupole_coupling_size_MHz": 5.01, "highest_NQR_line_MHz": 4.79}}}, "ground_state": {"method": "r²SCAN+rVV10", "program": "dft", "energy_above_hull_meV_per_atom": 187, "magnetic_order": "none"}, "notes_on_the_results": {"notes": ["By Löwdin's projections, N1's p orbital along the axis of Vzz holds 1.68 electrons, and the two across it 1.10 each on average; N2's p orbital along the axis of Vzz holds 1.62 electrons, and the two across it 1.17 each on average. These counts move charge from anions to cations, so they compare only between sites with like neighbours, and to about 0.03 electron. In our tests such counts followed large changes of a gradient, but not always those of about 10%.", "Where the asymmetry is near 1, Vzz's sign and axis say little.", "The remaining notes are on the crystal's structure and ground state.", "Its volume ends 7% smaller than in the measured structure from which it began. The calculation leaves out thermal and zero-point expansion."]}, "run_times": {"this_property": ["r²SCAN+rVV10 single point with electric field gradients (76 atoms, 80 k-points): 37 s on 16 vCPUs (Intel Xeon).", "r²SCAN+rVV10 single point (76 atoms, 80 k-points): 91 s on 16 vCPUs (Intel Xeon).", "Together these used 34 vCPU-minutes."]}}